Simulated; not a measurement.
{"formula": "ScMgAgAu", "space_group": "F-43m", "property": "orbital make-up of the electronic states", "method": {"name": "r²SCAN, with Löwdin's projections of the states", "program": "our DFT code", "known_error": "In our tests on 61 crystals, our DFT code and VASP agreed within 0.05 eV on a centre and 1 point on a share nine times in ten, but another choice of orbitals often changes a share by 10 to 60% of itself, and typically moves a centre by 0.1 eV, or by 0.3 for an early metal's d and 0.7 for a metal's p."}, "notes": ["Our DFT code projects the states on free atoms' orbitals, made orthogonal by Löwdin's method, and our own script averages over energy, so counts and shares are approximate.", "A shell's centre is the mean energy of the middle 80% of its filled states, over all its element's atoms, and its marks are the means around their 10% and 90% points. Its count includes its share of the bonds, so a formally empty shell has one too.", "Energies are from the Fermi level, and states are counted down to −12 eV, or −17 for Sc 3d. A shell may have gaps between its marks, so its centre is a mean and needn't be a level. Weight in a distant band can pull a mark far out, and the centre too.", "Densities of states are of both spins, and are converged to about 5%, except beside narrow peaks and in dips. Those at the Fermi level are averaged over about 0.1 eV, so beside a steep edge they take in its tail.", "The rest of the states lies in shells that aren't named, such as most elements' outer s, or in no orbital, as between the atoms. Most metals' empty p shells aren't projected on, so their neighbours' counts and shares take in part of that weight.", "The d shell of Sc is wide enough to take in part of the neighbours' states, so its weight in the filled states and at the Fermi level can be too high.", "These states are calculated without spin–orbit coupling, which would split Au 5d."], "structure": {"cell": {"a": 6.668}, "sites": [["Sc", "4a", 0, 0, 0], ["Mg", "4b", 0.5, 0.5, 0.5], ["Ag", "4c", 0.25, 0.25, 0.25], ["Au", "4d", 0.75, 0.75, 0.75]], "relaxed_in": "r²SCAN", "starting_structure": "a calculated one from the Open Quantum Materials Database"}, "values": {"filled_shells": {"Sc 3d": {"electrons_per_atom": 2.0, "centre_eV": -2.06, "lower_mark_eV": -5.7, "upper_mark_eV": -0.2}, "Ag 4d": {"electrons_per_atom": 9.8, "centre_eV": -5.37, "lower_mark_eV": -6.0, "upper_mark_eV": -4.4}, "Au 5d": {"electrons_per_atom": 9.7, "centre_eV": -5.07, "lower_mark_eV": -5.9, "upper_mark_eV": -4.2}}, "states_at_the_fermi_level_per_eV_per_atom": 0.53, "mean_states_per_eV_per_atom_in_ranges_from_the_fermi_level": {"−1.5 to 0 eV": 0.44, "−0.3 to 0 eV": 0.54, "0 to 0.3 eV": 0.55, "0 to 1.5 eV": 0.44}, "shares_at_the_fermi_level_percent": {"Sc 3d": 55, "Au 5d": 3, "Ag 4d": 3, "the rest": 39}, "states_at_the_fermi_level_per_eV_per_atom_of_its_element": {"Sc 3d": 1.16, "Ag 4d": 0.056, "Au 5d": 0.074}}, "ground_state": {"method": "r²SCAN", "program": "our DFT code", "energy_above_hull_meV_per_atom": 0, "magnetic_order": "none"}, "notes_on_the_results": {"notes": ["Within 1.5 eV of the Fermi level the density of states, per eV and atom and averaged over about 0.1 eV, is highest (0.61) at +0.30 eV. It stays above half of that from −1.28 to +0.68 eV. Within 1.5 eV of the Fermi level it is lowest (0.26) at +0.85 eV."]}, "run_times": {"this_property": ["Our DFT code, r²SCAN single point with density of states (4 atoms, 9×9×9 k-mesh, 17×17×17 k-mesh for the density of states): 18 s on 4 vCPUs (AMD EPYC)."]}}